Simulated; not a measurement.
{"formula": "CdTe", "space_group": "P6_3/m", "property": "electric field gradients and quadrupole couplings", "method": {"name": "r²SCAN+rVV10", "program": "dft", "known_error": "In our tests on 74 crystals, 83 quadrupole couplings of various elements lay typically 10% from the measured ones, and within 25% four times in five, though small ones can be far off."}, "notes": ["The gradients are for atoms at rest. Vzz is the tensor's principal value of largest size.", "Spin–orbit coupling is left out, which can move the gradients at and beside Te. In our tests it moved some heavy elements' by next to nothing, and Bi's in Bi₂Se₃ by over half.", "The remaining notes are on the crystal's structure and ground state.", "The gap in r²SCAN+rVV10 is typically 20 to 30% too narrow, by our tests.", "With spin–orbit coupling a gap in r²SCAN+rVV10 is usually too narrow, so it needn't be nearer the real one than the gap without."], "caution": "Some of these results are doubtful; see the notes after them.", "values": {"sites": {"Cd": {"Vzz_1e21_V_per_m2": -3.59, "asymmetry": 0.79, "Vzz_axis": "at right angles to c (towards a neighbouring Te)"}, "Te": {"Vzz_1e21_V_per_m2": -10.4, "asymmetry": 0.85}}}, "structure": {"cell": {"a": 11.182, "c": 4.702}, "sites": [["Cd", "6h", 0.075, 0.4188, 0.25], ["Te", "6h", 0.0884, 0.6834, 0.25]], "relaxed_in": "r²SCAN+rVV10", "starting_structure": "a calculated one from the Alexandria database"}, "ground_state": {"method": "r²SCAN+rVV10", "program": "dft", "energy_above_hull_meV_per_atom": 138, "magnetic_order": "none"}, "notes_on_the_results": {"notes": ["Where the asymmetry is near 1, Vzz's sign and axis say little.", "The remaining notes are on the crystal's structure and ground state.", "The crystal lies 138 meV per atom above another structure of this formula, a measured one (COD 9008840) in space group F-43m."]}, "run_times": {"this_property": ["r²SCAN+rVV10 single point with electric field gradients (12 atoms, 128 k-points): 35 s on 4 vCPUs (Intel Xeon)."]}}